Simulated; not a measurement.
{"formula": "BaCaGaF7", "space_group": "P2/c", "property": "spin–orbit splittings at the band edges", "method": {"name": "r²SCAN with spin–orbit coupling", "program": "dft", "known_error": "In our tests on 11 semiconductors with no atom heavier than tellurium, r²SCAN's split-off energies were typically 5% under the measured ones (in Carrier and Wei, arXiv:cond-mat/0403409), while its gaps are usually too narrow, and its spin splittings have had only one test against measurement (Sakano et al., arXiv:1205.3005)."}, "notes": ["The bands, and so the gap, were made self-consistent with spin–orbit coupling, with no atom moved.", "The crystal has an inversion, which with time reversal keeps every level twofold, so no band's spins are split.", "The remaining notes are on the crystal's structure and ground state.", "The gap of a halide in r²SCAN is typically 25 to 35% too narrow, by our tests."], "values": {"r²SCAN_gap_without_the_coupling_eV": 7.12, "r²SCAN_gap_with_the_coupling_eV": 7.12, "valence_top_at": "Γ", "conduction_bottom_at": "Γ", "valence_spin_splitting_meV": 0, "valence_spin_splitting_coefficient_α_eV_Å": 0, "conduction_spin_splitting_meV": 0, "conduction_spin_splitting_coefficient_α_eV_Å": 0}, "structure": {"cell": {"a": 5.4, "b": 5.417, "c": 19.563, "beta": 103.68}, "sites": [["Ba", "4g", 0.1806, 0.2389, 0.4318], ["Ca", "2e", 0, 0.676, 0.25], ["Ca", "2f", 0.5, 0.2061, 0.25], ["Ga", "4g", 0.3203, 0.2268, 0.6193], ["F", "4g", 0.004, 0.2834, 0.942], ["F", "4g", 0.1525, 0.0255, 0.6773], ["F", "4g", 0.2325, 0.3688, 0.309], ["F", "4g", 0.2537, 0.4936, 0.6751], ["F", "4g", 0.3405, 0.0562, 0.064], ["F", "4g", 0.3756, 0.1317, 0.8163], ["F", "4g", 0.4699, 0.4102, 0.5611]], "relaxed_in": "r²SCAN", "starting_structure": "a calculated one from the Materials Project"}, "ground_state": {"method": "r²SCAN", "program": "dft", "energy_above_hull_meV_per_atom": 0, "magnetic_order": "none"}, "notes_on_the_results": {"notes": ["Without the coupling, neither edge is a threefold level that lies clear of the other bands, so no split-off energy is given."]}, "run_times": {"this_property": ["r²SCAN+SOC single point with band energies (40 atoms, 18 k-points, with a search for the band edges over many further k-points): 65 s on 16 vCPUs (AMD EPYC)."]}}